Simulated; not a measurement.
{"formula": "LaCuO3", "space_group": "P4/mbm", "property": "magnetic ground state among collinear orders", "method": {"name": "r²SCAN", "program": "dft", "known_error": "On insulators without a U in our tests, it told rightly whether a magnet has a net moment or is an antiferromagnet in 124 of 135, missed measured ordered moments by 0.4 μB on average, and gave an order to 9 of 22 that really have none. Its competing phases and elements may have used any of our builds. Put on one zero, their energies agreed within 0.13 meV per atom in nine of ten, but about one magnetic run in fifty ended in another state."}, "notes": ["The moments are spins alone, and a site's is that within a sphere whose radius is about 0.4 of its atom's shortest bond."], "caution": "Some of these results are doubtful; see the notes after them.", "structure": {"cell": {"a": 5.417, "c": 3.891}, "sites": [["La", "2c", 0, 0.5, 0.5], ["Cu", "2a", 0, 0, 0], ["O", "2b", 0, 0, 0.5], ["O", "4g", 0.217, 0.717, 0]], "relaxed_in": "r²SCAN", "starting_structure": "a calculated one from the Alexandria database"}, "values": {"magnetic_order": "antiferromagnetic", "kind_of_order_is_decided_in_this_method": true, "net_moment_μB_per_formula_unit": 0.0, "site_moments_μB": {"Cu": [0.69, -0.69]}, "list_of_orders": [{"order": "the ground state's order (spins opposed in all of the Cu–Cu pairs at 3.83 Å and all at 3.89 Å)", "energy_meV_per_magnetic_atom": -66}, {"order": "spins opposed in all of the Cu–Cu pairs at 3.83 Å and none at 3.89 Å (0.4 μB on Cu)", "energy_meV_per_magnetic_atom": -6.0}, {"order": "spins opposed in half of the Cu–Cu pairs at 3.83 Å and all at 3.89 Å (0.2 μB on Cu)", "energy_meV_per_magnetic_atom": -1.0}, {"order": "no moments", "energy_meV_per_magnetic_atom": 0}]}, "ground_state": {"method": "r²SCAN", "program": "dft", "energy_above_hull_meV_per_atom": 14}, "notes_on_the_results": {"notes": ["By their coarse meshes of k-points, the list's energies can be several meV off.", "The crystal lies 14 meV per atom above another structure of this formula, a measured one (COD 1551940) in space group R-3c.", "Spins are opposed in all of the Cu–Cu pairs at 3.83 Å and in all at 3.89 Å. The pairs that O bridges at over 140° are Cu–O–Cu at 3.83 Å (165°) and 3.89 Å (180°), all opposed.", "This is the lowest state found from 17 collinear starts. The list's distances and energies, per Cu, are from rougher runs with fewer k-points, on one structure close to the final one. With the two compared states relaxed and with the full k-points, this state lies 68 meV per Cu below the state without moments. In the list, the states at −6.0, −1.0 and 0 are metals.", "Without a U, the gap in r²SCAN of a compound with moments on an open d shell can be several times too narrow."]}}